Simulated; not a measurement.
{"film": "amorphous InGaZnO₄ of low density (4.75 g/cm³)", "defect": "an added water molecule", "series": "Water molecules in amorphous InGaZnO₄ of low density (4.75 g/cm³), from site to site", "method": "Plane-wave PAW DFT in our DFT code, at the one k-point (¼, ¼, ¼) and at the film's own fixed lattice. r²SCAN found the structures, with the middle of a smooth cutoff at 330 eV in the searches and then at 540 eV. HSE06, DD-PBE0 and HISS are single points at those structures, at 510 eV. DD-PBE0 has 1/ε∞ = 0.337 of exact exchange, by the film's calculated ε∞, and HISS is a double range-separated hybrid. An even number of electrons was relaxed without spin, and then tested for a lower magnetic state in r²SCAN, but not in the hybrids. \"HSE06, relaxed\" is no single point, but has each structure converged again in HSE06. At each charge DFT relaxed starting structures about the site. Where a first round of those gave a form of the wanted sort, with an even number of electrons, a learned potential proposed more. The lowest form of that sort was taken, which needn't be the lowest in the cell. Where hops were searched, it then settled, step by step, into any lower minimum that it reaches with its charge kept, either over less than 0.2 eV or, if that minimum is no hop away, by a way no higher than its lowest hop. The film wasn't annealed about it. Only the neutral molecule was searched, whole or split into two hydroxyls. For those, each H in turn was also tried on every O within 6 Å of the chosen one, so they needn't be neighbours. The first starts lay within about 3.5 Å of the chosen O, and were followed wherever they relaxed to. No dispersion correction was added, which would lower a molecule's energy in the film. Its turning and rattling are treated as harmonic vibrations, which is crude in a wide void. A formation energy counts from the free molecule at rest. The edges are from a 2×2×2 mesh through Γ. Electrons that spread over more than a quarter of the atoms are the band's, and give no value. Atoms' charges and spins, lengths and harmonic wavenumbers are r²SCAN's, the last with all but the defect's own atoms held. A free energy adds the ideal gases, those atoms' modes and an O₂'s spin states, less the chosen O's three modes for each O of the film that those atoms include or replace, and no other change in the film's vibrations or edges. To see whether the glass itself had relaxed, each of r²SCAN's forms was undone and relaxed, which can miss a gain. A form one hop away wasn't, and may include one. It's the end of a hop that was recorded, and others may end lower. In, Ga and Zn count as bonded to O, F or N within 2.65, 2.35 and 2.5 Å, and to Cl within 0.35 more. Two anions are bonded within 2.1 Å, or 2.3 with Cl. A metal's count of O leaves out an added O₂. Its bond to O is broken or made if it passes that length by 0.15 Å on both sides. Coordinates are in Å from the middle of the defect's anions, or from the O that has most of a lone hole, as are a form's distances to the chosen site and to other forms. The film's change leaves out any atom that is added or taken out, with its bonds.", "film's_making": "The film is modelled by 8 cubic, periodic and stoichiometric cells of 168 atoms, with no surface and no hydrogen of their own. A learned potential cooled each from a melt, at 10 K/ps from 1,900 to 700 K, in a swollen box that it then released, which left it less dense, with wider voids. r²SCAN relaxed the cells to zero pressure, though a cube keeps a shear stress of about 1 GPa, and aged them: it put a vacancy (neutral, and +2) or a proton at each O, or a hydride beside each metal atom, relaxed, undid that and relaxed again, and kept any form that was over 0.04 eV lower with no O–O or metal–metal bond. A wider search can still find lower ones. A sputtered or ALD film isn't made so, and its structure may differ.", "known_errors": "At 30 sites of ten such defects in three compositions, r²SCAN's search was repeated with up to twice the starts and other random shakes. Of their 55 forms, 51 kept their energy within 0.05 eV. The other four differed by 0.3 to 0.5 eV (20 to 35% of r²SCAN's mean gap), two each way, so a search can miss a lower form. In cells four times as large, relaxed again in r²SCAN at the lower cutoff and with no new search, 55 formation energies moved by 0.13 eV, and 39 levels by 0.12 (root mean squares; both about 9% of that gap). Those of charged added O, of two holes and of two trapped electrons moved by up to 0.5. At the same structures, 16 r²SCAN levels differed in VASP by 0.04 eV, and 47 formation energies by 0.08 (root mean squares; 3 and 6% of that gap).", "lab_check": "No energy or level of this defect in an amorphous film was compared with a measurement, so those and their trends with composition are unchecked. In crystals, the enthalpies of making Zn(OH)₂, GaOOH and In(OH)₃ from their metals' oxides and water vapour were compared with measured ones, at 298 K and with r²SCAN's harmonic modes. HSE06's were 20% off (0.14 eV for each H₂O; a root mean square), within our bar of 0.2 eV, DD-PBE0's 19%, HISS's 18% and r²SCAN's 6%. HSE06's changes between metals were off by 97% of the measured changes (0.2 eV), which misses our bar of 50%, mostly as it binds GaOOH's water too weakly. The other hybrids' were about as far off, and r²SCAN's by 25%.", "cell": {"atoms": "In24 Ga24 Zn24 O96", "side_Å": 13.92, "film's_density_g/cm³": 4.75}, "site": "cell 1, site 89, an O that was chosen beside its cell's widest void", "cell's_gap_eV": {"r²SCAN": 1.61, "HSE06": 2.76, "DD-PBE0": 4.31, "HISS": 3.64, "HSE06, relaxed": 2.82}, "charges": [{"charge": "0", "starting_structures": "149", "it_is": "two hydroxyls", "its_anions": [{"atom": "O", "its_metals_(and_how_many_O_each_has)": "Zn at 2.00 Å (4 O), In at 2.30 Å (5 O), In at 2.51 Å (6 O)", "Bader_charge_e": -1.27}, {"atom": "O", "its_metals_(and_how_many_O_each_has)": "Zn at 2.01 Å (4 O), In at 2.19 Å (6 O)", "Bader_charge_e": -1.24}], "hydrogen": [{"nearest_O_Å": 0.961, "next_O_Å": 3.06, "between_those_O_Å": 3.05, "nearest_O's_metals": "Zn at 2.01 Å (4 O), In at 2.19 Å (6 O)", "other_H_Å": 2.628, "Bader_charge_e": 0.57}, {"nearest_O_Å": 0.975, "next_O_Å": 2.05, "between_those_O_Å": 2.77, "nearest_O's_metals": "Zn at 2.00 Å (4 O), In at 2.30 Å (5 O), In at 2.51 Å (6 O)", "other_H_Å": 2.628, "Bader_charge_e": 0.6}], "from_the_chosen_site_Å": 2.49, "film's_change": {"furthest_move": "O by 0.59 Å", "move_over_0.5_Å": "1 O", "bonds_broken": "1 In–O", "bonds_made": "1 In–O"}, "atoms_within_3.5_Å_xyz": "H 0.54 -0.57 0.22; O 0.34 -1.27 -0.44; O -0.34 1.27 0.44; In -1.48 0.31 -1.16; H 0.19 2.03 0.20; O 0.27 0.51 -2.46; Zn -1.75 1.31 1.88; In 1.67 -0.97 -2.30; O -2.95 0.67 0.37; Zn 0.29 -3.01 0.54", "its_own_atoms'_wavenumbers_cm⁻¹": [3835, 3587, 935, 812, 724, 440, 431, 363, 331, 294, 196, 145], "formation_energy_eV": {"r²SCAN": -1.13, "HSE06": -0.89, "DD-PBE0": -0.89, "HISS": -0.9, "HSE06, relaxed": -0.9}, "to_add_for_a_free_energy_eV": {"against": "0.01 bar of H₂O", "100 °C": 0.78}, "lowest_form_of_the_other_sort": {"it_is": "a whole molecule", "its_anions": [{"atom": "O", "its_metals_(and_how_many_O_each_has)": "In at 2.33 Å (6 O)", "Bader_charge_e": -1.22}], "hydrogen": [{"nearest_O_Å": 0.987, "next_O_Å": 1.82, "between_those_O_Å": 2.8, "nearest_O's_metals": "In at 2.33 Å (6 O)", "other_H_Å": 1.534, "Bader_charge_e": 0.62}, {"nearest_O_Å": 0.981, "next_O_Å": 1.93, "between_those_O_Å": 2.63, "nearest_O's_metals": "In at 2.33 Å (6 O)", "other_H_Å": 1.534, "Bader_charge_e": 0.62}], "from_the_chosen_site_Å": 7.75, "film's_change": {"furthest_move": "In by 0.20 Å"}, "atoms_within_3.5_Å_xyz": "O 0.00 0.00 0.00; H 0.26 0.24 0.92; H -0.71 0.65 -0.20; In 2.08 0.86 -0.59; O 1.69 1.41 1.44; O -2.01 1.73 -0.89; Zn -1.99 0.41 -2.26; O 1.01 2.57 -1.40; O -0.37 0.29 -3.18; O 3.43 -0.40 0.36", "its_own_atoms'_wavenumbers_cm⁻¹": [3484, 3311, 1695, 844, 778, 549, 254, 165, 151], "formation_energy_eV": {"r²SCAN": -0.93, "HSE06": -0.73, "DD-PBE0": -0.75, "HISS": -0.79, "HSE06, relaxed": -0.73}, "to_add_for_a_free_energy_eV": {"against": "0.01 bar of H₂O", "100 °C": 0.82}}}], "two_hydroxyls_over_the_whole_molecule_eV": {"r²SCAN": -0.2, "HSE06": -0.16, "DD-PBE0": -0.14, "HISS": -0.11, "HSE06, relaxed": -0.17}, "note_on_the_runs": "A run of rough relaxations has up to four, with the time of all and the steps of the longest.", "run_times": ["rough r²SCAN relaxations of a search, in our DFT code, 40 runs (168 to 171 atoms): 87 to 4,782 s each on 4 vCPUs (AMD EPYC, Intel Xeon).", "relaxations with a learned potential, and not DFT (171 atoms): 6 s on one shared H100.", "r²SCAN relaxation and single point, in our DFT code, 2 runs (171 atoms): 247 to 436 s each on 8 vCPUs (AMD EPYC, Intel Xeon).", "single points in HSE06, DD-PBE0, HISS, with the search for lower states, in our DFT code, 2 runs (171 atoms): 59 to 89 s each on one H100.", "HSE06 relaxation and single point, in our DFT code, 2 runs (171 atoms): 39 to 45 s each on one H100.", "r²SCAN force constants by finite differences, in our DFT code, 3 runs (168 to 171 atoms): 433 to 2,228 s each on 8 vCPUs (Intel Xeon).", "the molecule H₂O in each method, with its modes, in our DFT code (3 atoms): 276 s on 8 vCPUs (Intel Xeon).", "rough r²SCAN relaxations of a search, in our DFT code (168 atoms): 8 s on one H200.", "r²SCAN relaxation and single point, in our DFT code (168 atoms): 14 s on one H200.", "single points in HSE06, DD-PBE0, HISS, with the search for lower states, in our DFT code (168 atoms): 44 s on one H200.", "HSE06 relaxation and single point, in our DFT code (168 atoms): 23 s on one H200.", "single points in r²SCAN, HSE06, DD-PBE0, HISS, with the search for lower states, in our DFT code (168 atoms): 162 s on one H200.", "single points in HSE06, with the search for lower states, in our DFT code (168 atoms): 43 s on one H200."]}